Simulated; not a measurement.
{"formula": "Sn", "space_group": "I4_1/amd", "property": "dilute substitutional solute", "of": {"solute": "Zr"}, "method": {"name": "r²SCAN supercell, relaxed in a fixed cell and corrected for its strain", "program": "dft", "known_error": "In pure non-magnetic metals, plain r²SCAN missed 22 measured heats of solution by 0.13 eV on average and up to 0.5, 32 changes of volume by 0.6 Å³ and up to 3.8, with transition metals' the worst, and 18 bindings with a vacancy by 0.07 eV and up to 0.2, and all three heats at saturation were 0.3 to 0.7 eV too high."}, "notes": ["One atom of Zr took the place of one of Sn in a supercell of 48 atoms that repeats every 11.8 Å, and the atoms were relaxed in the fixed cell.", "No site between the atoms was calculated. Each relaxation kept its starting symmetry, so a lower form with less would have been missed. Zero-point motion and the entropy of vibrations are left out.", "The values leave out spin–orbit coupling.", "The remaining notes are on the crystal's structure and ground state.", "A real form can lie above another if it is made at high pressure or temperature. DFT can also misrank two forms, as r²SCAN puts rutile above anatase, and hcp Co above bcc.", "r²SCAN puts grey tin, the reference for Sn, about 0.1 eV per atom too far below white tin, the metal (against the real difference in Mehl et al., arXiv:2010.07168). So a metal's formation energy can be about 0.1 eV too high for each Sn atom, as our fit to measured intermetallics also finds, with a wide scatter. That changes its energy above the hull only where elemental Sn is a competing phase."], "caution": "The crystal's structure or ground state is in some doubt; see the notes after the results.", "values": {"replaces": "Sn", "heat_of_solution_from_its_element_eV": 0.25, "the_same_with_the_replaced_atom_put_in_its_reference_form_eV": 0.13, "heat_of_solution_at_saturation_eV": null, "change_of_volume_Å3_per_solute_atom": -2.3, "strongest_binding_with_a_neighbouring_vacancy_eV": null}, "structure": {"origin_choice": 2, "cell": {"a": 5.881, "c": 3.19}, "sites": [["Sn", "4a", 0, 0.75, 0.125]], "relaxed_in": "r²SCAN", "starting_structure": "a measured one from the Crystallography Open Database"}, "ground_state": {"method": "r²SCAN", "program": "dft", "energy_above_hull_meV_per_atom": 126, "magnetic_order": "none"}, "notes_on_the_results": {"notes": ["With a vacancy of Sn at 3.05 Å, a check fails. Of the 16 atoms over 5.9 Å away, it moves 1 by more than the 0.5 Å that is allowed. The largest such move is Sn's 1.29 Å, so the supercell may be too small for it, or the crystal unstable. So any figure below for the binding energy is only as calculated, and doesn't count as a value.", "Its heat of solution is 0.13 eV, counted from ω-Zr (space group P6/mmm, lower in r²SCAN than its usual form). At saturation the heat is 1.43 eV, with a chemical potential, counted from the element at 0 K, of −1.30 eV for Zr, in equilibrium with solid ZrSn₂ from the Materials Project. The higher that is, the less dissolves. The heats in these notes put the replaced atom in its element's reference form, which by this method lies 126 meV per atom below the host. That lowers them by as much, or by more where a compound sets one. The heat at saturation isn't settled for this form of the host, and is only for information.", "Relaxing moves the nearest atoms: 6 Sn by 0.07 Å inwards on average. By the cell's stress and the host's bulk modulus, each atom of Zr would shrink the crystal by 2.3 Å³, or 8% of a mean atom's volume. The Zr has next to no moment.", "Its binding energy with a vacancy of Sn at 3.05 Å is 0.37 eV, so they attract. There the Zr moves 1.25 Å towards the empty site, which is 41% of the way. With other neighbours it is 0.02 eV for Sn at 3.19 Å. Each is counted from the solute and the vacancy in cells of their own, with every cell corrected for its strain.", "The remaining notes are on the crystal's structure and ground state.", "Another structure of this formula, a measured one (COD 9008568) in space group Fd-3m, lies 126 meV per atom below the crystal."]}, "run_times": {"this_property": ["Choice of a supercell: 3 s on 16 vCPUs (Intel Xeon).", "r²SCAN single point, 3 runs (2 atoms, 3,000 k-points): 8 s each on 4 vCPUs (AMD EPYC), summing to 24 s.", "r²SCAN single point, 7 runs: from 55 s (47 atoms, 16 k-points, spin-polarised) to 2.6 min (47 atoms, 5×5×5 k-mesh) on 16 vCPUs (AMD EPYC), summing to 11 min.", "r²SCAN relaxation in a fixed cell, 8 runs (16 k-points): from 34 s (48 atoms, 5 steps) to 3.0 min (47 atoms, 21 steps) on 16 vCPUs (AMD EPYC), summing to 10 min.", "Together these used 5.6 vCPU-hours.", "Its runs, timed or not, include those on the perfect crystal, but not any shared ones behind its elements' energies and its competing phases."]}}